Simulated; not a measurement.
{"formula": "MgCrB4", "space_group": "I-4m2", "property": "optical response and colour of a metal", "method": {"name": "r²SCAN", "program": "dft", "known_error": "In our tests on 21 metals, its reflectance near 633 nm missed the measured one by 4 percentage points in the median, but by 19 to 28 in copper, TiN and AuAl₂, and in an earlier test by 38 in VN."}, "notes": ["The spectrum is that of independent particles, without local fields or spin–orbit coupling. The free electrons' damping isn't calculated, but taken as 0.1 eV. The transitions between bands are smeared by 0.1 eV, and their lifetimes, which would smooth peaks and dips, are left out.", "A reflectance is a flat surface's at normal incidence, and the colour is that of its mirror reflection in daylight. They and ε are means over polarisations. The film is free-standing and has that mean ε, and the sunlight is AM1.5G. The sphere is far smaller than the wavelength, and a value for a range is a mean over photon energy. The dip is the lowest clear local minimum from 390 to 750 nm, and its place is only rough.", "These are the figures of the magnetic order that is given, and can change much with that order. The plasma energy and colour can be far off if the moments are false. Its magnetic order, with its orbitals, has less symmetry than the structure, and so adds to any difference between polarisations. Domains, or warmth, would average that part out.", "The lowest plasmon is taken as the first energy at which ε₁ rises through zero with an ε₂ under 2, or under 5 if that zero is sharp. The strongest peak of energy loss can lie far higher. Over 8 eV ε₁ often grazes zero, so the plasmon can be many eV wide, and another zero could have counted. Its energy hasn't been tested against measurement.", "The remaining notes are on the crystal's structure and ground state.", "r²SCAN puts the magnetic metals Cr, Fe and Co too low in energy beside many of their compounds, so one that has been made can seem unstable, most of all where that element is among its competing phases.", "r²SCAN can give a metal moments that are too large, or that the real one lacks, and can choose the wrong order."], "caution": "The crystal's structure or ground state is in some doubt; see the notes after the results.", "structure": {"cell": {"a": 3.076, "c": 10.462}, "sites": [["Mg", "2a", 0, 0, 0], ["Cr", "2c", 0, 0.5, 0.25], ["B", "4e", 0, 0, 0.411], ["B", "4f", 0, 0.5, 0.6691]], "relaxed_in": "r²SCAN", "starting_structure": "a calculated one from the Alexandria database"}, "values": {"unscreened_plasma_energy_of_free_electrons_eV": 3.48, "polarisation_of_plasmon_and_onset": "across c", "lowest_plasmon_eV": 22.51, "interband_onset_eV": null, "reflectance_percent": {"450 nm": 40, "550 nm": 40, "633 nm": 42, "650 nm": 42}, "permittivity_at_633_nm": {"ε1": 7.2, "ε2": 13}, "dip_in_reflectance": {"wavelength_nm": 390, "reflectance_percent": 38}, "interband_ε2": {"0.5 eV": 47, "0.75 eV": 22, "1 eV": 17, "1.25 eV": 14, "1.5 eV": 11, "2 eV": 12, "3 eV": 11, "5 eV": 13}, "colour_CIELAB": {"L*": 70, "a*": 1, "b*": 1, "C*": 2}, "sunlight_absorbed_by_an_opaque_piece_percent": 53, "daylight_through_a_10_nm_film_percent": 34, "width_of_hyperbolic_range_eV": null, "absorption_of_a_small_sphere_in_water_um2_per_um3": {"400 to 700 nm": 13, "700 to 1350 nm": 6.5}, "mean_interband_ε2_from_800_to_2500_nm": 20}, "ground_state": {"method": "r²SCAN", "program": "dft", "energy_above_hull_meV_per_atom": 56, "magnetic_order": "antiferromagnetic"}, "notes_on_the_results": {"notes": ["The free electrons' plasma energy is 3.48 eV (4.1 across c and 1.4 along c). The plasmon is given for light polarised across c, where the crystal conducts best. That polarisation's ε₁ first rises through zero at 1.48 eV, but with an ε₂ of 13 that is too damped to count as a plasmon. The lowest zero that is sharp, or has little loss, is the plasmon at 22.51 eV.", "Up to 8 eV, the mean ε₂ of the transitions between bands has local peaks of 47 at 0.5 eV and 14 at 4.8 eV. For light polarised across c, the ε₂ of the transitions between bands is already over 1 at 0.3 eV, the lowest energy that is looked at, so no onset is given. A clear window, in which it stays under 1 just above the plasmon, is looked for only where the plasmon lies under 5 eV.", "At 633 nm, depending on the polarisation, the reflectance runs from 39 to 45%, a contrast of 7 points by the unrounded values.", "The absorption of a small sphere of it in water has no strong, clear peak between 0.5 and 5 eV, but rises to 35 μm² per μm³ by 5 eV. The sphere's plasmon needs ε₁ near −3.5 and a small ε₂.", "From 0.64 eV to 0.77 eV the crystal is hyperbolic: ε₁ is negative for one polarisation and positive for another, and in both larger in size than ε₂. The loss matters least at 0.72 eV, where ε is −30 + 35i across c and 14 + 10i along c. Its lower end is set by the negative ε₁, and just beyond it ε is −53 + 54i across c. Its upper end is set by the negative ε₁, and just beyond it ε is −30 + 30i across c.", "The order of its spins splits polarisations that the structure makes alike, so its contrast between polarisations and any hyperbolic range may owe something to that order, and aren't given as values.", "The remaining notes are on the crystal's structure and ground state.", "The crystal lies 56 meV per atom above another structure of this formula, one from OQMD in space group Pbam.", "In its magnetic order, a distortion strains the crystal by up to 0.7%, which is averaged out in the structure that is given."]}, "run_times": {"this_property": ["r²SCAN single point with independent-particle optics (12 atoms, 1,152 k-points, 576-point k-mesh for the optics, 84 bands, k·p interpolation between the k-points, spin-polarised): 84 s on 16 vCPUs (Intel Xeon)."]}}